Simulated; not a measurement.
{"formula": "Cs5AsP4Se12", "space_group": "P4_2/m", "property": "relaxed structure and formation energy", "method": {"name": "r²SCAN+rVV10", "program": "dft"}, "notes": ["A learned potential took the relaxation's first steps, and DFT finished it. No distortion of lower symmetry was looked for, except any that an order of spins or orbitals brings, so the crystal may be unstable against one.", "The hull is built from a list of measured and predicted phases of these elements, in the same method. Most of those were relaxed by a learned potential and then loosely by DFT, which in a few left the potential's cell as it was.", "A label such as Cs1 counts that element's sites, in the structure's order.", "Our list of phases has no other structure of this formula, so none was compared.", "The gap in r²SCAN+rVV10 is typically 20 to 30% too narrow, by our tests."], "values": {"formation_energy_eV_per_atom": -0.77, "energy_above_hull_meV_per_atom": 0, "cohesive_energy_eV_per_atom": 3.2, "band_gap_eV": 1.79, "gap_is_direct": false, "least_direct_gap_eV": 1.83, "density_g_per_cm3": 4.16, "volume_Å3_per_atom": 32.83, "magnetic_order": "none", "dimensions_of_bonding": 3, "is_polar": false, "nearest_neighbours_Å": {"P–Se": 2.13, "As–Se": 2.68, "Cs–Se": 3.62}, "neighbours": {"Cs1": "8 Se (4 at 3.73 and 4 at 3.80 Å), 2 Cs at 3.78 Å and 2 P at 3.87 Å [2 more Se at 4.30 Å]", "Cs2": "11 Se at 3.81 to 4.47 Å", "Cs3": "10 Se at 3.62 to 3.81 Å", "As": "6 Se (2 at 2.68 and 4 at 2.73 Å) [AsSe₆ octahedron, angles 80 to 100°]", "P1": "3 Se (2 at 2.16 and 1 at 2.21 Å), 1 P at 2.27 Å and 1 Cs at 3.87 Å", "P2": "3 Se (1 at 2.13 and 2 at 2.22 Å) and 1 P at 2.27 Å", "Se1": "1 P at 2.21 Å, 1 As at 2.68 Å (P–Se–As 99°) and 3 Cs (2 at 3.78 and 1 at 4.00 Å)", "Se2": "1 P at 2.13 Å and 4 Cs (2 at 3.83, 1 at 4.06 and 1 at 4.47 Å)", "Se3": "1 P at 2.22 Å, 1 As at 2.73 Å (P–Se–As 79°) and 4 Cs (2 at 3.81, 1 at 3.93 and 1 at 3.94 Å)", "Se4": "1 P at 2.16 Å and 5 Cs at 3.62 to 3.81 Å"}, "shortest_distances_of_other_pairs_Å": {"Cs–As": 4.52}, "lowest_mixture_of_other_formulas": [{"formula": "Cs3AsP3Se9", "space_group": "P2_1/c", "share_of_atoms": 0.727, "formation_energy_eV_per_atom": -0.67, "structure_is_from": "the Materials Project"}, {"formula": "Cs4P2Se6", "space_group": "P2_1/c", "share_of_atoms": 0.273, "formation_energy_eV_per_atom": -1.017, "structure_is_from": "OQMD"}], "energy_above_that_mixture_meV_per_atom": -6}, "measured": ["Measured at 100 K: a = 13.826 Å and c = 7.517 Å (Morris and Kanatzidis, Inorganic Chemistry, 2010; COD 4316679). The relaxed volume is 0.5% larger. In the measured cell, the relaxed fractional coordinates put every atom within 0.07 Å of its measured place.", "Measured: volume 32.66 Å³/atom (100 K, diffraction)."], "structure": {"cell": {"a": 13.827, "c": 7.556}, "sites": [["Cs", "2a", 0, 0, 0], ["Cs", "4j", 0.3222, 0.341, 0], ["Cs", "4j", 0.3236, 0.9689, 0], ["As", "2c", 0, 0.5, 0], ["P", "4j", 0.1155, 0.7452, 0], ["P", "4j", 0.2039, 0.6066, 0], ["Se", "4j", 0.0349, 0.3091, 0], ["Se", "4j", 0.3555, 0.6331, 0], ["Se", "8k", 0.1485, 0.5263, 0.2332], ["Se", "8k", 0.1526, 0.8206, 0.2418]], "relaxed_in": "r²SCAN+rVV10", "before_relaxation": {"source": "a measured one from the Crystallography Open Database", "space_group": "P4_2/m", "cell": {"a": 13.826, "c": 7.517}, "sites": [["Cs", "2a", 0, 0, 0], ["Cs", "4j", 0.3182, 0.3434, 0], ["Cs", "4j", 0.3234, 0.9674, 0], ["As", "2c", 0, 0.5, 0], ["P", "4j", 0.1142, 0.7445, 0], ["P", "4j", 0.203, 0.6085, 0], ["Se", "4j", 0.0357, 0.3087, 0], ["Se", "4j", 0.3529, 0.6349, 0], ["Se", "8k", 0.1485, 0.5279, 0.2342], ["Se", "8k", 0.1509, 0.8204, 0.2425]]}}, "notes_on_the_results": {"notes": ["Through its 6 Se, As shares edges with 2 P, and corners with 2 P. Through its 3 Se, P1 shares a corner with 1 As. Through its 3 Se, P2 shares an edge with 1 As. That count leaves out Cs.", "The formation energy is relative to bcc Cs, grey As, black P (measured enthalpies usually start from red P or else from white P, which lies higher) and trigonal Se.", "The relaxed crystal is itself among the listed phases, one from the Materials Project, and the Materials Project or the COD lists a sample in its space group.", "No moments survive from a start with parallel spins.", "The band gap is indirect, from Γ to M. The least direct gap lies at a point near k = (0.22, 0.11, 0). Here k is in the reciprocal axes of the conventional cell."], "on_the_method": {"known_error": "On compounds with a large volume per atom in our tests, it missed measured formation enthalpies by 0.06 eV per atom and volumes by 1.7% on average. Its competing phases and elements may have used any of our builds. Put on one zero, their energies agreed within 0.13 meV per atom in nine of ten, but about one magnetic run in fifty ended in another state."}}, "run_times": {"relaxation_and_ground_state": ["The learned potential PET-MAD, first guess at the structure, which DFT may not use (44 atoms): 14 s on 4 vCPUs (Intel Xeon).", "r²SCAN+rVV10 single point, 2 runs (44 atoms): 26 s (45 k-points) and 31 s (8 k-points, spin-polarised) on 16 vCPUs (Intel Xeon).", "r²SCAN+rVV10 relaxation (44 atoms, 8 k-points, 6 steps): 54 s on 16 vCPUs (Intel Xeon).", "r²SCAN+rVV10 single point with band energies, 3 runs (44 atoms, 8 k-points): from 38 s (bands at 18 k-points) to 2.3 min (bands at 45 k-points) on 16 vCPUs (Intel Xeon), summing to 4.2 min.", "Together these used 98 vCPU-minutes."]}}